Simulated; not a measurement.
{"formula": "LiThPdGe2", "space_group": "I-4m2", "property": "optical response and colour of a metal", "method": {"name": "r²SCAN", "program": "dft", "known_error": "In our tests on 21 metals, its reflectance near 633 nm missed the measured one by 4 percentage points in the median, but by 19 to 28 in copper, TiN and AuAl₂, and in an earlier test by 38 in VN."}, "notes": ["The spectrum is that of independent particles, without local fields or spin–orbit coupling. The free electrons' damping isn't calculated, but taken as 0.1 eV. The transitions between bands are smeared by 0.1 eV, and their lifetimes, which would smooth peaks and dips, are left out.", "A reflectance is a flat surface's at normal incidence, and the colour is that of its mirror reflection in daylight. They and ε are means over polarisations. The film is free-standing and has that mean ε, and the sunlight is AM1.5G. The sphere is far smaller than the wavelength, and a value for a range is a mean over photon energy. The dip is the lowest clear local minimum from 390 to 750 nm, and its place is only rough.", "The lowest plasmon is taken as the first energy at which ε₁ rises through zero with an ε₂ under 2, or under 5 if that zero is sharp. The strongest peak of energy loss can lie far higher. Over 8 eV ε₁ often grazes zero, so the plasmon can be many eV wide, and another zero could have counted. Its energy hasn't been tested against measurement."], "structure": {"cell": {"a": 4.175, "c": 10.686}, "sites": [["Li", "2a", 0, 0, 0], ["Th", "2c", 0, 0.5, 0.25], ["Pd", "2b", 0, 0, 0.5], ["Ge", "4f", 0, 0.5, 0.6336]], "relaxed_in": "r²SCAN", "starting_structure": "a calculated one from the Alexandria database"}, "values": {"unscreened_plasma_energy_of_free_electrons_eV": 3.7, "least_unscreened_plasma_energy_over_polarisations_eV": 3.43, "polarisation_of_plasmon_and_onset": "across c", "lowest_plasmon_eV": 15.6, "interband_onset_eV": null, "reflectance_percent": {"450 nm": 47, "550 nm": 47, "633 nm": 48, "650 nm": 48}, "permittivity_at_633_nm": {"ε1": 4.5, "ε2": 18}, "dip_in_reflectance": {"wavelength_nm": 480, "reflectance_percent": 46}, "interband_ε2": {"0.5 eV": 12, "0.75 eV": 17, "1 eV": 38, "1.25 eV": 25, "1.5 eV": 21, "2 eV": 18, "3 eV": 16, "5 eV": 7.7}, "colour_CIELAB": {"L*": 74, "a*": 1, "b*": 0, "C*": 1}, "sunlight_absorbed_by_an_opaque_piece_percent": 49, "daylight_through_a_10_nm_film_percent": 27, "width_of_hyperbolic_range_eV": 0.0, "absorption_of_a_small_sphere_in_water_um2_per_um3": {"400 to 700 nm": 13, "700 to 1350 nm": 5.7}, "mean_interband_ε2_from_800_to_2500_nm": 23}, "ground_state": {"method": "r²SCAN", "program": "dft", "energy_above_hull_meV_per_atom": 0, "magnetic_order": "none"}, "notes_on_the_results": {"notes": ["The free electrons' plasma energy is 3.70 eV (3.8 across c and 3.4 along c). The plasmon is given for light polarised across c, where the crystal conducts best. That polarisation's ε₁ first rises through zero at 0.64 eV, but with an ε₂ of 18 that is too damped to count as a plasmon. The lowest zero that is sharp, or has little loss, is the plasmon at 15.60 eV.", "Up to 8 eV, the mean ε₂ of the transitions between bands has local peaks of 37 at 1.0 eV and 11 at 5.9 eV. For light polarised across c, the ε₂ of the transitions between bands is already over 1 at 0.3 eV, the lowest energy that is looked at, so no onset is given. A clear window, in which it stays under 1 just above the plasmon, is looked for only where the plasmon lies under 5 eV.", "At 633 nm, by axis, ε is 5.8 + 15i across c and 1.8 + 26i along c. Depending on the polarisation, it reflects 43% across c and 57% along c, a contrast of 13 points by the unrounded values.", "The absorption of a small sphere of it in water has no strong, clear peak between 0.5 and 5 eV, but rises to 54 μm² per μm³ by 5 eV. The sphere's plasmon needs ε₁ near −3.5 and a small ε₂.", "From 2.05 eV to 3.60 eV, ε₁ is negative for one polarisation and positive for another, and that is the widest of several such stretches. But to count as hyperbolic it has to be larger in size than ε₂ in both, and no such range is 0.05 eV wide. Within that stretch it comes nearest at 2.96 eV, where ε is 4.9 + 16i across c and −4.9 + 16i along c."]}, "run_times": {"this_property": ["r²SCAN single point with independent-particle optics (5 atoms, 800 k-points, 400-point k-mesh for the optics, 76 bands, k·p interpolation between the k-points): 77 s on 4 vCPUs (Intel Xeon)."]}}